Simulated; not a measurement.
{"formula": "PdSn", "space_group": "P6_3/mmc", "property": "electric field gradients and quadrupole couplings", "method": {"name": "r²SCAN", "program": "our DFT code", "known_error": "In our tests on 74 crystals, 83 quadrupole couplings of various elements lay typically 10% from the measured ones, and within 25% four times in five, though small ones can be far off."}, "notes": ["The gradients are for atoms at rest. Vzz is the tensor's principal value of largest size. A coupling is the size of eQVzz/h, for the isotope's tabulated quadrupole moment Q (Stone, IAEA, INDC(NDS)-0833, 2021).", "Spin–orbit coupling is left out, which can move the gradients at and beside Sn. In our tests it moved some heavy elements' by next to nothing, and Bi's in Bi₂Se₃ by over half.", "The gradient at Pd is what is left of large parts that cancel. In our repeats of gradients over 0.3 × 10²¹ V/m² that passed our other checks, our DFT code's and VASP's sizes differed by over a quarter at 3 of 36 sites of Pd and 12 of 55 of Pt."], "caution": "Some of these results are doubtful; see the notes after them.", "structure": {"cell": {"a": 4.092, "c": 5.55}, "sites": [["Pd", "2a", 0, 0, 0], ["Sn", "2c", "1/3", "2/3", 0.25]], "relaxed_in": "r²SCAN", "starting_structure": "a calculated one from the Alexandria database"}, "values": {"sites": {"Pd": {"Vzz_1e21_V_per_m2": -7.21, "asymmetry": 0.0, "Vzz_axis": "along c (towards a neighbouring Pd)", "isotope": "105Pd", "quadrupole_coupling_size_MHz": 115, "highest_NQR_line_MHz": 34.5}, "Sn": {"Vzz_1e21_V_per_m2": 6.97, "asymmetry": 0.0}}}, "ground_state": {"method": "r²SCAN", "program": "our DFT code", "energy_above_hull_meV_per_atom": 18, "magnetic_order": "none"}, "notes_on_the_results": {"notes": ["By Löwdin's projections, Pd's d orbitals hold 9.32 electrons, and dxy + dx²−y² − (dxz + dyz)/2 − dz² is +0.05, with z along the axis of Vzz. These counts move charge from anions to cations, so they compare only between sites with like neighbours, and to about 0.03 electron. A positive imbalance makes Vzz more positive, but uneven p orbitals, which aren't counted, often outweigh it.", "At Sn, a coarser mesh of k-points may change the gradient by up to a quarter, or by 0.04 × 10²¹ V/m² where it is small.", "The remaining notes are on the crystal's structure and ground state.", "The crystal lies 18 meV per atom above another structure of this formula, a measured one (COD 9008938) in space group Pnma."]}, "run_times": {"this_property": ["Our DFT code, r²SCAN single point with electric field gradients (4 atoms, 14,580 k-points): 15 s on 16 vCPUs (AMD EPYC).", "Our DFT code, r²SCAN single point with electric field gradients (4 atoms, 6,000 k-points): 21 s on 4 vCPUs (AMD EPYC).", "Our DFT code, r²SCAN single point (4 atoms, 3,072 k-points): 21 s on 4 vCPUs (AMD EPYC).", "Together these used 6.8 vCPU-minutes."]}}